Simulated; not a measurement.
{"formula": "Sc2InSe4", "space_group": "Cmcm", "property": "surface energy and work function", "of": {"face": "(0 2 3)", "termination": "half a plane of Se, with Se at 0.42 Å and Se at 0.54 Å beneath it as cut"}, "method": {"name": "r²SCAN on a slab", "program": "dft", "known_error": "In our r²SCAN tests, work functions were 0.2 eV too low on average and up to 0.7 (37 faces of 16 crystals), and five elements' mean surface energies within 21% of measurement; compounds' are untested."}, "notes": ["The surface stress is rough: in our test on one face of a metal, it went from 0.8 to 1.9 N/m with the mesh and the thickness.", "The cut leaves half of one plane on each side, and a face that ends in a whole plane can have very different values.", "The cut breaks 6.7 Sc–Se (2.70 to 2.73 Å) and 4.4 In–Se (3.09 Å) bonds per nm², for the two new faces together.", "The slab is bare and stoichiometric. A learned potential (PET-OMat) chose its cut and starting positions, from which r²SCAN relaxed it, with its middle held. A reconstruction may have been missed, and no other thickness was tried."], "caution": "Some of these results are doubtful; see the notes after them.", "values": {"surface_energy_J_per_m2": 0.36, "work_function_eV": 5.08, "tensile_surface_stress_averaged_over_directions_N_per_m": -0.1, "outer_atoms_move_out_from_slab_middle_A": {"Se": -0.25}}, "structure": {"cell": {"a": 3.829, "b": 12.826, "c": 13.564}, "sites": [["Sc", "8f", 0, 0.3645, 0.0648], ["In", "4c", 0, 0.1046, 0.25], ["Se", "4a", 0, 0, 0], ["Se", "4c", 0, 0.4477, 0.25], ["Se", "8f", 0, 0.272, 0.6141]], "relaxed_in": "r²SCAN", "starting_structure": "a calculated one from the Alexandria database", "slab": {"atoms": 84, "thickness_A": 11.1, "surface_cell": {"a": 7.66, "b": 23.62, "gamma": 85.4}}}, "ground_state": {"method": "r²SCAN", "program": "dft", "energy_above_hull_meV_per_atom": 111, "magnetic_order": "none"}, "notes_on_the_results": {"notes": ["Relaxing moves Se atoms by up to 1.3 Å, so the values are of a face that has rearranged, and may no longer end as it was cut.", "The atoms of so soft a crystal can stay where the learned potential left them, with forces under the limit, so the outer atoms' moves are unsure."]}, "run_times": {"this_property": ["The learned potential PET-OMat, first guess at the structure, which DFT may not use (14 atoms): 10 s on 4 vCPUs (AMD EPYC).", "The learned potential PET-OMat, screening and relaxations of candidate slabs, 3 runs (at most 112 atoms): from 91 s (1 face) to 7.2 min (13 faces) on 16 vCPUs (Intel Xeon), summing to 12 min.", "r²SCAN relaxation in a fixed cell, 4 runs (cell with vacuum): from 17 s (14 atoms, 60 k-points, 6 steps) to 7.1 min (84 atoms, 10 k-points, 8 steps) on 16 vCPUs, summing to 12 min.", "r²SCAN single point, 8 runs: from 18 s (28 atoms, 375 k-points) to 2.6 min (84 atoms, 24 k-points, cell with vacuum) on 16 vCPUs, summing to 9.6 min.", "Together these used 8.9 vCPU-hours.", "These runs were for 4 cuts of its faces together."]}}